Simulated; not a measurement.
{"formula": "MnFe4SiB2", "space_group": "I4/mcm", "property": "lattice thermal conductivity", "of": {"temperature_K": 600}, "method": {"name": "the phonons' Boltzmann equation with three-phonon, four-phonon and isotope scattering but none by electrons or spins, and wave-like tunnelling between branches, on forces from r²SCAN", "program": "The DFT code, phono3py 4.13 and FourPhonon 1.3, with our own scripts for the force constants", "known_error": "In our test on six metals, against the lattice's part in published calculations that have the electrons' scattering, three came within 15% and three were about 2 to 4 times too high, and four carbides and nitrides that we checked for their high values were 4 to 9 times too high."}, "notes": ["The crystal is taken as perfectly ordered, and any mixing of its elements on one kind of site, as in a solid solution, would usually lower the conductivity, and greatly if their masses differ widely.", "The conductivity is a mean over directions, for the perfect lattice as it is at 0 K, whether or not that survives to this temperature.", "The force constants were fitted to the forces in 68 randomly displaced supercells, without the long-range forces of Born charges, which need a gap.", "The forces are those of its ferromagnetic order at 0 K. Heat that the spins carry is left out, and so is their scattering of phonons.", "In r²SCAN the crystal has no gap, or one of under 0.1 eV. Heat that electrons carry, which is most of a good metal's, is left out, and so is their scattering of phonons. In our test, InAs, InSb and black phosphorus, whose calculated gaps are under 0.1 eV, came within 13% of their measured conductivities. Cu, TiC and θ-TaN came within 15% of the lattice's part in published calculations that have that scattering, but W was 4 times as high. Al was about 2 to 3.5 times as high as published even without it.", "The strongest bonds set the cubic forces' share, which says little of a loosely held atom.", "The carriers' medians are weighted by the heat that each mode carries, and that of the free path needn't be the product of the other two. These medians follow whichever modes still carry the heat, so more scattering can raise them.", "Branches are counted from the lowest at each wavevector.", "The phonons' mesh has 490 wavevectors, and a listed mode's share of the heat is that of all its equivalent wavevectors together. The modes nearest Γ also stand for the longer waves that the mesh misses, so their shares, and those of the lowest frequencies, depend on the mesh.", "Tunnelling between branches is in the conductivity, and is left out of the shares of the heat and of the medians. Tunnelling isn't calculated again for any figure in grains, with one isotope or without four-phonon scattering.", "The grains' walls are taken to scatter every phonon.", "The heat capacity and the diffusivity too are the vibrations' alone.", "The supercells' electrons are smeared by 0.2 eV, which weakens any anomaly that comes from the Fermi surface.", "Wavevectors q are in the reciprocal axes of the conventional cell.", "The remaining notes are on the crystal's structure and ground state.", "r²SCAN puts the magnetic metals Cr, Fe and Co too low in energy beside many of their compounds, so one that has been made can seem unstable, most of all where that element is among its competing phases.", "r²SCAN can give a metal moments that are too large, or that the real one lacks, and can choose the wrong order."], "structure": {"cell": {"a": 5.557, "c": 10.23}, "sites": [["Mn", "4c", 0, 0, 0], ["Fe", "16l", 0.167, 0.667, 0.1393], ["Si", "4a", 0, 0, 0.25], ["B", "8h", 0.3805, 0.8805, 0]], "relaxed_in": "r²SCAN", "starting_structure": "a calculated one from the Materials Project"}, "values": {"conductivity_W_per_m_K": 7.4, "conductivity_by_axis_W_per_m_K": {"a": 7.4, "b": 7.4, "c": 7.5}, "isotopically_pure_conductivity_W_per_m_K": 7.5, "conductivity_in_100_nm_grains_W_per_m_K": 5.7, "lattice_thermal_diffusivity_mm2_per_s": 1.9, "isochoric_heat_capacity_MJ_per_m3_K": 3.96, "heat_carriers": {"median_free_path_nm": 21, "median_speed_km_per_s": 3.7, "median_lifetime_ps": 6.0, "percent_of_heat_capacity_that_carries_half_the_heat": 1.1}, "frequency_below_which_heat_is_carried_cm-1": {"50%": 106, "90%": 227}, "percent_of_heat_by_frequency_cm-1": {"0 to 50": 13, "50 to 100": 35, "100 to 150": 28, "150 to 200": 10, "200 to 250": 9, "250 to 300": 4, "over 300": 2}, "percent_of_heat_by_branch": {"1": 23, "2": 21, "3": 30, "4": 3, "5": 2, "6": 1, "7 to 48": 21}, "modes_that_carry_the_most_heat": [{"branch": 3, "at": "q = (1/7, 0, 0)", "equivalent_wavevectors": 4, "frequency_cm-1": 60, "speed_km_per_s": 6.8, "lifetime_ps": 21, "percent_of_heat": 6.1}, {"branch": 3, "at": "q = (1/7, 0, 1/5)", "equivalent_wavevectors": 8, "frequency_cm-1": 80, "speed_km_per_s": 6.9, "lifetime_ps": 8.9, "percent_of_heat": 4.1}, {"branch": 3, "at": "q = (1/7, 1/7, 1/5)", "equivalent_wavevectors": 8, "frequency_cm-1": 100, "speed_km_per_s": 6.3, "lifetime_ps": 9.0, "percent_of_heat": 3.1}, {"branch": 3, "at": "q = (0, 0, 1/5)", "equivalent_wavevectors": 2, "frequency_cm-1": 45, "speed_km_per_s": 6.8, "lifetime_ps": 31, "percent_of_heat": 3.0}, {"branch": 3, "at": "q = (1/7, 0, 2/5)", "equivalent_wavevectors": 8, "frequency_cm-1": 110, "speed_km_per_s": 5.8, "lifetime_ps": 8.4, "percent_of_heat": 2.1}, {"branch": 2, "at": "q = (1/7, 0, 0)", "equivalent_wavevectors": 4, "frequency_cm-1": 41, "speed_km_per_s": 4.6, "lifetime_ps": 15, "percent_of_heat": 2.0}, {"branch": 1, "at": "q = (1/7, 0, 1/5)", "equivalent_wavevectors": 8, "frequency_cm-1": 41, "speed_km_per_s": 3.8, "lifetime_ps": 14, "percent_of_heat": 2.0}, {"branch": 3, "at": "q = (1/7, 1/7, 0)", "equivalent_wavevectors": 4, "frequency_cm-1": 86, "speed_km_per_s": 6.6, "lifetime_ps": 8.9, "percent_of_heat": 1.9}], "heat_capacity_weighted_anharmonic_linewidth_percent_of_frequency": 1.5, "cubic_forces_at_classical_thermal_displacements_percent_of_harmonic": 19, "four_phonon_percent_of_heat_carrying_phonons_scattering": 9, "tunnelling_percent_of_conductivity": 5}, "ground_state": {"method": "r²SCAN", "program": "dft", "energy_above_hull_meV_per_atom": 31, "magnetic_order": "ferromagnetic"}, "notes_on_the_results": {"notes": ["The conductivity would be 10% higher without four-phonon scattering, and unchanged in the relaxation-time approximation.", "Our own correction for the longest sound waves, which phono3py's mesh samples poorly, gives 12% of the conductivity.", "A separate calculation of its harmonic spectrum, by frozen waves, found no imaginary mode at its own wavevectors."]}, "run_times": {"this_property": ["Drawing of randomly displaced supercells: 2 s on 4 vCPUs (Intel Xeon).", "r²SCAN single point, 72 runs (spin-polarised): from 97 s (48 atoms, 32 k-points) to 94 min (80 atoms, 72 k-points) on 16 vCPUs, summing to 11 h.", "phono3py and FourPhonon, phonon Boltzmann transport with three-phonon scattering and randomly sampled four-phonon processes, after a fit of force constants to given forces (16 atoms, 490 three-phonon q-points): 3.3 min on 16 vCPUs (Intel Xeon).", "Together these used 176 vCPU-hours."]}}